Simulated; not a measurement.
{"material": "amorphous SiO₂/largely crystalline HfO₂ with an oxide layer of 75% Ce and 25% Ta", "family": "dipole layers between amorphous silica and largely crystalline hafnia", "design": {"dopant": "Ce", "codopant": "Ta", "share": 25}, "added_cations_1e14_per_cm2": {"Ce": 5.44, "Ta": 1.81}, "method": "Learned potentials made this structure. NEP89 quenched the two films, and PET-MAD relaxed them, and then, with every mass set to 25 u, melted the middle of the stack at 5000 K, held it at 3200 K for 4.5 ps, cooled it to 1400 K in 9 ps and then to 100 K, and relaxed it. r²SCAN at 500 eV (PAW, Γ point, dipole correction) then relaxed it for up to 12 steps, towards 0.12 eV/Å. Atoms tagged 0 stayed where the potentials put them, and those tagged 2 moved as one body. The undoped stacks' and crystalline oxides' values were calculated beforehand in the DFT code, with the same PAW files. A threshold shift is the vacuum step of a blank, which is the same stack with a layer of HfO₂, less this stack's.", "check_against_measurements": "This method missed its check: for six elements, differences between mean shifts were 0.32 V off, where 0.25 was allowed and predicting no change gives 0.44. That supports a large change's direction, and not its size. The other quantities are unchecked. No measured shift was compared for Ce.", "limits": "There is no silicon channel, gate metal or fixed charge, and the layer was put at the interface by hand. The potentials have no explicit long-range electrostatics. PET-MAD's energies favour large dipoles more than r²SCAN's do, so it probably exaggerates differences between layers. The slab's free faces can set its gap. The melt's height is fixed by an assumed volume for each oxide, which the added thickness mostly repeats.", "note": "This is one small glass. Its step scatters from glass to glass by 0.6 to 1.2 V, depending on the layer, so only the mean of many is a prediction. A state's shares are as the DFT code divides it among the atoms, and another division would give other shares.", "zero_of_the_shifts": "The blank only adds HfO₂ to HfO₂, which should shift nothing, yet its vacuum step lies 0.26 ± 0.05 V from that of the stack with no layer, for an unknown cause. So the zero of these shifts is unsure by about that much, and those from the blank were mostly more negative than the measured ones.", "threshold_shift_of_all_cells_V": {"mean": -0.373, "standard_error": 0.055, "cells": 120, "mean_from_the_stack_with_no_layer": -0.098}, "r2SCAN": {"vacuum_step_hafnia_less_silica_eV": -1.063, "slab_gap_eV": 1.597, "highest_filled_state_shares": {"Si": 0.0, "O": 0.95, "Hf": 0.04, "Ta": 0.0, "Ce": 0.0}, "lowest_empty_state_shares": {"Si": 0.0, "O": 0.03, "Hf": 0.0, "Ta": 0.0, "Ce": 0.97}, "threshold_shift_V": -0.333, "largest_force_left_eV_per_angstrom": 0.098, "dopants": {"Ce": {"effective_coordination_number": 5.12, "oxygen_bond_angstrom": 2.23, "share_of_its_oxygens_on_Si": 0.38, "share_of_its_oxygens_on_Hf": 0.38}, "Ta": {"effective_coordination_number": 5.78, "oxygen_bond_angstrom": 1.984, "share_of_its_oxygens_on_Si": 0.25, "share_of_its_oxygens_on_Hf": 0.58}}, "Si_O_Si_bridges": 41, "oxygens_on_one_Si": 14, "O_O_bonds": 0}, "structure_from_the_learned_potentials": {"cell_angstrom": [10.5, 10.5, 29.0], "elements": "Si O O Si O O O O O O O O O O Si O O O O Si O Si O Si O O O Si O O Si O Si Si O O O O O Si O O Si Si Si Si Si O O O O O O Si Si O O O Si Si Si Si O O O O O O Si Si O O O O Hf O O Hf Hf O O Hf O O O O O Hf Hf O O Hf Hf O O Hf O O O O O Hf O O O Hf Hf Hf O O Hf O O O Hf O O O O O O O O Hf O Hf Hf Hf Hf O O O O O O O O Hf Hf Hf Hf O O O O O Ta O O O O O Ce Ce O O O O Ce O O Ce Ta Ce O O O O Ce", "tags": "1001111100110100100000001010110110011001000101000001100100111100111110012212212222211111122211212111212122211212122211221122112121112212122211111111111111111111111111111", "positions_angstrom": [[5.601, 5.472, 9.642], [6.033, 1.217, 6.054], [3.886, 8.082, 8.37], [1.592, 7.716, 11.114], [3.09, 4.964, 13.026], [0.075, 8.14, 14.004], [6.572, 1.756, 9.539], [6.594, 4.291, 10.064], [4.447, 2.524, 7.78], [1.002, 2.716, 5.017], [3.07, 7.428, 11.724], [5.212, 6.322, 12.722], [8.086, 0.843, 7.74], [1.528, 7.776, 9.507], [3.244, 1.565, 8.31], [6.092, 9.52, 7.586], [7.601, 6.393, 15.532], [9.304, 9.105, 7.788], [6.905, 5.936, 5.782], [1.547, 9.244, 5.621], [5.449, 5.414, 8.033], [9.769, 4.477, 8.25], [0.288, 3.91, 7.149], [2.596, 6.413, 5.744], [3.369, 2.107, 12.398], [10.462, 9.365, 5.342], [7.73, 9.934, 9.956], [6.982, 0.121, 6.756], [1.015, 7.842, 18.062], [4.201, 5.38, 10.486], [2.14, 1.703, 5.632], [10.092, 0.149, 9.813], [4.104, 8.067, 16.504], [4.805, 9.402, 8.557], [7.857, 9.764, 5.688], [8.755, 3.304, 8.854], [1.055, 9.175, 11.558], [8.753, 5.523, 7.559], [1.642, 5.239, 5.146], [2.245, 2.301, 11.254], [5.622, 3.816, 5.881], [9.032, 7.354, 5.725], [8.516, 5.862, 5.995], [9.238, 8.938, 13.453], [4.952, 2.414, 6.23], [7.564, 3.015, 9.936], [9.152, 8.893, 6.153], [4.192, 6.049, 5.724], [2.104, 0.169, 5.08], [2.278, 7.878, 5.039], [9.487, 4.816, 5.134], [2.836, 1.827, 9.821], [5.296, 9.072, 15.95], [5.515, 5.344, 6.397], [2.284, 7.912, 8.121], [5.216, 9.83, 10.076], [2.138, 6.531, 7.299], [2.01, 1.713, 7.268], [8.845, 10.291, 8.815], [0.132, 0.009, 11.363], [0.473, 4.857, 11.116], [3.824, 5.968, 12.0], [3.814, 0.082, 8.148], [1.738, 9.137, 7.224], [10.464, 5.067, 9.58], [8.172, 2.64, 11.392], [6.334, 6.861, 10.184], [0.988, 1.331, 11.655], [6.46, 0.37, 10.382], [0.465, 4.179, 5.559], [3.65, 2.209, 5.282], [7.618, 5.609, 12.667], [7.326, 10.086, 23.917], [2.078, 3.075, 23.934], [7.56, 8.418, 19.791], [2.078, 10.079, 23.922], [4.522, 6.572, 23.983], [2.182, 8.161, 19.71], [5.951, 3.075, 22.443], [9.766, 3.078, 23.98], [7.326, 3.082, 23.91], [0.706, 10.08, 22.45], [9.767, 6.582, 23.974], [10.322, 6.452, 16.323], [7.626, 10.199, 16.978], [0.562, 1.408, 18.386], [6.123, 3.125, 20.318], [7.28, 8.267, 16.361], [7.518, 4.85, 19.851], [2.078, 6.582, 23.933], [4.522, 3.07, 23.978], [0.708, 3.081, 22.459], [2.26, 4.852, 19.875], [3.599, 4.841, 18.364], [10.091, 4.829, 22.165], [4.664, 3.07, 18.681], [2.114, 8.327, 21.97], [0.205, 9.947, 16.322], [6.34, 10.041, 20.345], [3.457, 1.447, 18.33], [7.362, 8.329, 21.965], [0.84, 8.19, 15.91], [10.089, 8.331, 22.159], [0.862, 6.621, 20.23], [2.117, 4.832, 21.977], [8.62, 8.33, 23.547], [3.37, 1.322, 23.556], [7.418, 1.319, 19.847], [1.538, 10.011, 20.19], [7.364, 4.837, 21.961], [2.1, 1.432, 19.725], [4.521, 10.072, 23.981], [8.626, 1.747, 18.16], [9.767, 10.08, 23.973], [8.617, 1.33, 23.544], [7.361, 1.33, 21.959], [8.703, 4.027, 14.65], [4.806, 6.606, 16.559], [10.09, 1.333, 22.16], [4.834, 1.323, 22.159], [8.801, 10.094, 19.714], [6.046, 1.538, 18.416], [4.84, 4.826, 22.168], [3.37, 8.322, 23.556], [6.157, 4.786, 18.332], [4.889, 6.472, 18.67], [8.618, 4.829, 23.548], [9.482, 10.441, 17.804], [5.952, 10.076, 22.448], [0.867, 3.118, 20.313], [8.91, 8.163, 17.826], [8.76, 6.584, 19.806], [2.114, 1.334, 21.971], [4.838, 8.323, 22.165], [5.895, 3.534, 13.884], [7.328, 6.581, 23.926], [4.034, 1.101, 14.778], [0.708, 6.58, 22.456], [5.957, 6.576, 22.453], [3.373, 4.823, 23.561], [10.003, 3.136, 18.751], [6.208, 6.524, 20.338], [6.404, 7.903, 18.236], [3.442, 6.613, 20.137], [4.903, 3.184, 16.459], [6.008, 8.731, 12.756], [6.783, 7.143, 12.017], [0.764, 4.84, 18.41], [3.333, 3.126, 20.216], [8.667, 3.161, 20.217], [9.532, 10.352, 12.613], [8.599, 7.899, 12.364], [9.362, 5.799, 13.858], [5.81, 0.962, 16.369], [6.239, 0.84, 11.896], [8.273, 8.986, 14.721], [2.796, 8.229, 15.579], [6.533, 0.584, 14.295], [7.687, 2.222, 13.421], [10.059, 4.396, 12.343], [7.382, 2.377, 15.841], [4.791, 10.336, 13.245], [10.084, 6.451, 18.312], [3.92, 3.316, 14.262], [8.786, 4.771, 18.045], [3.678, 8.255, 18.127], [1.702, 3.808, 11.009], [0.752, 6.42, 11.592], [6.947, 4.416, 16.11]]}, "structure_after_r2SCAN": {"cell_angstrom": [10.5, 10.5, 29.0], "elements": "Si O O Si O O O O O O O O O O Si O O O O Si O Si O Si O O O Si O O Si O Si Si O O O O O Si O O Si Si Si Si Si O O O O O O Si Si O O O Si Si Si Si O O O O O O Si Si O O O O Hf O O Hf Hf O O Hf O O O O O Hf Hf O O Hf Hf O O Hf O O O O O Hf O O O Hf Hf Hf O O Hf O O O Hf O O O O O O O O Hf O Hf Hf Hf Hf O O O O O O O O Hf Hf Hf Hf O O O O O Ta O O O O O Ce Ce O O O O Ce O O Ce Ta Ce O O O O Ce", "tags": "1001111100110100100000001010110110011001000101000001100100111100111110012212212222211111122211212111212122211212122211221122112121112212122211111111111111111111111111111", "positions_angstrom": [[5.701, 5.509, 9.618], [6.033, 1.217, 6.054], [3.886, 8.082, 8.37], [1.654, 7.825, 11.094], [3.27, 5.156, 13.038], [0.34, 8.325, 13.785], [6.567, 1.768, 9.48], [6.642, 4.287, 10.044], [4.447, 2.524, 7.78], [1.002, 2.716, 5.017], [3.137, 7.564, 11.696], [5.356, 6.632, 12.649], [8.086, 0.843, 7.74], [1.523, 7.765, 9.495], [3.244, 1.565, 8.31], [6.092, 9.52, 7.586], [7.859, 6.613, 15.356], [9.304, 9.105, 7.788], [6.905, 5.936, 5.782], [1.547, 9.244, 5.621], [5.449, 5.414, 8.033], [9.769, 4.477, 8.25], [0.288, 3.91, 7.149], [2.596, 6.413, 5.744], [3.339, 2.31, 12.368], [10.462, 9.365, 5.342], [7.791, 10.001, 9.984], [6.982, 0.121, 6.756], [1.286, 8.104, 17.788], [4.328, 5.51, 10.501], [2.14, 1.703, 5.632], [10.166, 0.247, 9.683], [4.367, 8.23, 16.219], [4.805, 9.402, 8.557], [7.857, 9.764, 5.688], [8.774, 3.28, 8.786], [1.213, 9.357, 11.407], [8.753, 5.523, 7.559], [1.642, 5.239, 5.146], [2.274, 2.467, 11.179], [5.622, 3.816, 5.881], [9.032, 7.354, 5.725], [8.516, 5.862, 5.995], [9.461, 9.05, 13.248], [4.952, 2.414, 6.23], [7.59, 3.0, 9.865], [9.152, 8.893, 6.153], [4.192, 6.049, 5.724], [2.104, 0.169, 5.08], [2.278, 7.878, 5.039], [9.487, 4.816, 5.134], [2.884, 1.865, 9.817], [5.554, 9.234, 15.648], [5.515, 5.344, 6.397], [2.284, 7.912, 8.121], [5.262, 9.823, 10.066], [2.138, 6.531, 7.299], [2.01, 1.713, 7.268], [8.869, 10.318, 8.791], [0.236, 0.159, 11.211], [0.542, 4.962, 11.065], [3.974, 6.152, 11.985], [3.814, 0.082, 8.148], [1.738, 9.137, 7.224], [10.425, 5.126, 9.572], [8.273, 2.612, 11.276], [6.527, 6.871, 10.07], [0.989, 1.532, 11.54], [6.476, 0.407, 10.368], [0.465, 4.179, 5.559], [3.65, 2.209, 5.282], [7.769, 5.702, 12.615], [7.603, 10.341, 23.642], [2.355, 3.33, 23.66], [7.833, 8.68, 19.537], [2.355, 10.334, 23.648], [4.798, 6.827, 23.709], [2.45, 8.416, 19.428], [6.227, 3.33, 22.168], [10.042, 3.334, 23.706], [7.602, 3.337, 23.636], [0.982, 10.335, 22.176], [10.044, 6.837, 23.7], [10.6, 6.685, 16.056], [7.887, 10.419, 16.786], [0.867, 1.676, 18.086], [6.404, 3.415, 20.063], [7.574, 8.483, 16.159], [7.794, 5.092, 19.589], [2.355, 6.837, 23.658], [4.798, 3.325, 23.704], [0.984, 3.336, 22.185], [2.515, 5.101, 19.608], [3.873, 5.09, 18.139], [10.367, 5.085, 21.89], [4.932, 3.318, 18.478], [2.391, 8.582, 21.696], [0.449, 10.181, 16.029], [6.622, 10.296, 20.058], [3.784, 1.637, 18.115], [7.639, 8.584, 21.691], [1.123, 8.425, 15.67], [10.366, 8.586, 21.884], [1.118, 6.877, 19.928], [2.394, 5.087, 21.703], [8.897, 8.585, 23.273], [3.647, 1.577, 23.281], [7.736, 1.569, 19.585], [1.796, 10.259, 19.906], [7.641, 5.092, 21.687], [2.369, 1.672, 19.457], [4.798, 10.327, 23.706], [8.922, 2.004, 17.878], [10.044, 10.335, 23.699], [8.894, 1.585, 23.27], [7.638, 1.586, 21.684], [8.867, 4.214, 14.587], [5.076, 6.777, 16.303], [10.366, 1.588, 21.886], [5.111, 1.578, 21.884], [9.097, 10.34, 19.444], [6.352, 1.836, 18.203], [5.116, 5.081, 21.893], [3.647, 8.577, 23.282], [6.42, 5.029, 18.062], [5.154, 6.72, 18.441], [8.894, 5.085, 23.273], [9.774, 10.711, 17.539], [6.228, 10.331, 22.174], [1.135, 3.376, 20.03], [9.193, 8.379, 17.578], [9.033, 6.849, 19.575], [2.391, 1.59, 21.696], [5.114, 8.579, 21.891], [6.025, 3.675, 13.72], [7.604, 6.836, 23.652], [4.238, 1.187, 14.663], [0.985, 6.836, 22.181], [6.233, 6.831, 22.178], [3.65, 5.078, 23.286], [10.281, 3.396, 18.472], [6.478, 6.764, 20.067], [6.651, 8.157, 17.998], [3.702, 6.881, 19.884], [5.012, 3.395, 16.253], [6.453, 8.898, 12.598], [7.019, 7.212, 11.882], [1.06, 5.088, 18.117], [3.591, 3.37, 19.969], [8.95, 3.402, 19.945], [9.645, 10.469, 12.433], [8.875, 7.934, 12.206], [9.611, 5.959, 13.794], [5.986, 1.133, 16.246], [6.184, 0.97, 11.841], [8.539, 9.154, 14.53], [3.086, 8.424, 15.258], [6.756, 0.691, 14.212], [7.802, 2.414, 13.338], [10.198, 4.433, 12.313], [7.49, 2.602, 15.664], [5.042, 10.246, 13.271], [10.349, 6.696, 18.092], [3.987, 3.37, 14.153], [9.075, 5.054, 17.83], [3.943, 8.478, 17.822], [1.826, 3.991, 10.882], [0.816, 6.518, 11.588], [6.994, 4.678, 15.828]]}, "run_times": ["melt and quench of 2 cells with the learned potential PET-MAD, 64 runs (169 atoms): 2,068 to 5,326 s each on 4 vCPUs (AMD EPYC, Intel Xeon).", "r²SCAN relaxation, 127 runs (169 atoms): 461 to 5,617 s each on 16 vCPUs (AMD EPYC, Intel Xeon).", "HSE06 single point, 4 runs (169 atoms): 771 to 1,297 s each on 16 vCPUs (AMD EPYC, Intel Xeon)."]}